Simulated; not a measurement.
{"formula": "Ti3Ir", "space_group": "Pm-3n", "property": "relaxed structure and ground state", "method": {"name": "vdW-DF2", "program": "VASP 6.6.1", "in_general": "The crystal is relaxed with density functional theory in VASP, a plane-wave PAW code, using vdW-DF2, a nonlocal van der Waals functional, with spin. DFT starts from a learned potential's guess (PET-MAD or PET-OMat) where that lies near the starting structure, and from the starting structure too where the guess goes far. A few collinear magnetic orders are tried wherever a moment survives, and the relaxation keeps the starting symmetry unless such an order lowers it. All this is at 0 K, for perfectly ordered crystals, without zero-point energy, spin–orbit coupling or a Hubbard U. VASP gives the energies, forces and stresses, and our own optimiser moves the atoms and the cell, with the stress corrected for the finite cutoff."}, "structure": {"cell": {"a": 5.104}, "sites": [["Ti", "6c", 0.25, 0, 0.5], ["Ir", "2a", 0, 0, 0]], "relaxed_in": "vdW-DF2", "starting_structure": "a measured one from the Crystallography Open Database", "before_relaxation": {"space_group": "Pm-3n", "cell": {"a": 5.009}, "sites": [["Ti", "6c", 0.25, 0, 0.5], ["Ir", "2a", 0, 0, 0]]}}, "values": {"volume_Å3_per_atom": 16.62, "density_g_per_cm3": 8.39, "formation_energy_eV_per_atom": -0.579, "band_gap_eV": 0.0, "magnetic_order": "none"}, "measured": ["Measured at an unlisted temperature: a = 5.009 Å (Eremenko et al., Soviet Powder Metallurgy and Metal Ceramics 5, 487, 1966; COD 1537950). The relaxed volume is 5.8% larger."], "notes_on_the_results": {"notes": ["Relaxed Ti₃Ir: space group Pm-3n, 8 atoms in the primitive cell, 16.62 Å³ per atom, 8.39 g/cm³", "Neighbours: Ti has 10 Ti (2 at 2.55 and 8 at 3.13 Å) and 4 Ir at 2.85 Å. Ir has 12 Ti at 2.85 Å [icosahedron].", "Formation energy: −0.579 eV per atom, from hcp Ti (space group P6_3/mmc) and fcc Ir (space group Fm-3m).", "Magnetism: no moments. No lower state came from starting with parallel or opposed spins. The first, coarse run had moments, which died in the relaxation.", "Band gap (vdW-DF2): none, so it is a metal. The density of states at the Fermi level, averaged over about 0.1 eV, is 1.67 per eV per atom."]}, "run_times": {"this_calculation": ["VASP, vdW-DF2 single point, 8 runs (8 atoms): from 30 s (256 k-points, light settings) to 2.2 min (256 k-points, spin-polarised, light settings) on 16 vCPUs, summing to 10 min.", "VASP, vdW-DF2 single point (16 atoms, 128 k-points, spin-polarised, light settings): 6.3 min on 32 vCPUs (Intel Xeon).", "The learned potential PET-OMat, finite-difference Hessian to precondition DFT's relaxation, 2 runs (8 atoms): 7 s each on 4 vCPUs (AMD EPYC).", "VASP, vdW-DF2 relaxation, 2 runs (8 atoms, 128 k-points, spin-polarised, 3 steps): 3.3 to 3.7 min each on 16 vCPUs.", "VASP, vdW-DF2 single point with band energies (8 atoms, 500 k-points, bands at 44 k-points): 1.7 min on 16 vCPUs (Intel Xeon).", "Together these used 8.4 vCPU-hours."]}}